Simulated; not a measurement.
{"formula": "BaS3", "space_group": "P-42_1m", "property": "surface energy and band edges", "of": {"face": "(0 0 1)", "termination": "2 S, with S at 1.13 Å beneath it as cut"}, "method": {"name": "r²SCAN+rVV10 on a slab, with HSE06 for the band edges that are marked so", "program": "dft", "known_error": "In our tests on ten faces, ionisation energies were on average 0.4 eV off in HSE06 and 0.8 in r²SCAN, and up to 1.1 and 1.7 too low (MgO), and seven faces' affinities 0.3 and 0.4 eV off on average, and up to 0.9 and 1.2; the surface energy is untested."}, "notes": ["The band edges are the crystal's own, and leave out the face's states in the gap.", "The cut parts a slightly buckled plane of atoms, and a face that ends in the whole plane can have very different values.", "The cut breaks 16.9 Ba–S (3.33 Å) bonds per nm², for the two new faces together.", "The slab is bare and stoichiometric. A learned potential (PET-OMat) chose its cut and starting positions, from which r²SCAN+rVV10 relaxed it, with its middle held. A reconstruction may have been missed.", "The remaining notes are on the crystal's structure and ground state.", "The gap in r²SCAN+rVV10 is typically 20 to 30% too narrow, by our tests."], "caution": "The crystal's structure or ground state is in some doubt; see the notes after the results.", "structure": {"cell": {"a": 6.874, "c": 4.16}, "sites": [["Ba", "2a", 0, 0, 0], ["S", "2c", 0, 0.5, 0.2069], ["S", "4e", 0.1797, 0.6797, 0.4775]], "relaxed_in": "r²SCAN+rVV10", "starting_structure": "a calculated one from the Materials Project", "slab": {"atoms": 40, "thickness_A": 20.8, "surface_cell": {"a": 6.87, "b": 6.87, "gamma": 90.0}}}, "values": {"surface_energy_J_per_m2": 0.56, "ionisation_energy_eV": 6.09, "electron_affinity_eV": 4.33, "ionisation_energy_hse06_eV": 6.51, "electron_affinity_hse06_eV": 4.04, "gap_at_face_eV": 1.36, "filled_surface_states_above_valence_top_eV": 0.4, "tensile_surface_stress_averaged_over_directions_N_per_m": 0.4, "outer_atoms_move_out_from_slab_middle_A": {"S": -0.12}}, "ground_state": {"method": "r²SCAN+rVV10", "program": "dft", "energy_above_hull_meV_per_atom": 0, "magnetic_order": "none"}, "notes_on_the_results": {"notes": ["The remaining notes are on the crystal's structure and ground state.", "Learned potentials relaxed some other structures of this formula and put them higher, and DFT didn't calculate them, so one may still be lower."]}, "run_times": {"this_property": ["The learned potential PET-OMat, first guess at the structure, which DFT may not use (8 atoms): 9 s on 4 vCPUs (AMD EPYC).", "The learned potential PET-OMat, screening and relaxations of candidate slabs, 3 runs (at most 128 atoms): from 44 s (1 face) to 4.3 min (12 faces) on 16 vCPUs (AMD EPYC), summing to 5.9 min.", "r²SCAN+rVV10 relaxation in a fixed cell, 6 runs (cell with vacuum): from 11 s (24 atoms, 9 k-points, 5 steps) to 26 s (40 atoms, 6 k-points, 6 steps) on 16 vCPUs, summing to 1.7 min.", "r²SCAN+rVV10 single point, 8 runs: from 8 s (8 atoms, 54 k-points) to 30 s (24 atoms, 4 k-points, cell with vacuum) on 4 vCPUs, summing to 2.5 min.", "r²SCAN+rVV10 single point, 4 runs (cell with vacuum): from 13 s (40 atoms, 9 k-points) to 27 s (24 atoms, 9 k-points) on 16 vCPUs, summing to 70 s.", "r²SCAN+rVV10 single point with band energies, 3 runs (cell with vacuum): from 26 s (40 atoms, 9 k-points, bands at 10 k-points) to 40 s (40 atoms, 9 k-points, bands at 16 k-points) on 16 vCPUs (AMD EPYC), summing to 97 s.", "r²SCAN+rVV10 single point with band energies, 2 runs (8 atoms, bands at 1 k-point): 6 s (45 k-points) and 7 s (54 k-points) on 4 vCPUs (AMD EPYC).", "HSE06 single point with band energies (8 atoms, 54 k-points, bands at 1 k-point): 12 s on 16 vCPUs (AMD EPYC).", "HSE06 single point, 3 runs (cell with vacuum): from 46 s (16 atoms, 6 k-points) to 6.1 min (24 atoms, 4 k-points) on 16 vCPUs (AMD EPYC), summing to 8.9 min.", "Together these used 5.4 vCPU-hours.", "These runs were for 3 cuts of its faces together."]}}